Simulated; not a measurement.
{"formula": "K2Sc2PaSe6", "space_group": "C2/m", "property": "band gap", "method": {"name": "HSE06, without phonons or spin–orbit coupling", "program": "dft", "known_error": "We have no test on such magnets, and in our tests on four magnetic dioxides of actinides HSE06 missed the measured gap by 0.3 eV on average."}, "notes": ["The least direct gap is taken within one spin.", "Spin–orbit coupling, which is left out, splits a partly filled f shell, and may change this gap markedly.", "Coordinates of k are in the reciprocal axes of the conventional cell.", "The remaining notes are on the crystal's structure and ground state.", "Few compounds of Pa have been made, so a missing competing phase is likelier than usual.", "A partly filled 5f shell has several states in r²SCAN, and a calculation can end in one that is up to 0.1 eV per atom above the lowest, with another gap and another ranking of the magnetic orders.", "r²SCAN puts the filled 5f levels of protactinium too high and the empty ones too low, so the real gap may be much wider than r²SCAN's.", "r²SCAN+rVV10 can choose the wrong magnetic order, or give one to a crystal that really has none."], "caution": "The crystal's structure or ground state is in some doubt; see the notes after the results.", "structure": {"cell": {"a": 6.918, "b": 12.065, "c": 8.018, "beta": 106.49}, "sites": [["K", "4g", 0, 0.164, 0], ["Sc", "4h", 0, 0.3331, 0.5], ["Pa", "2c", 0, 0, 0.5], ["Se", "4i", 0.2825, 0, 0.3007], ["Se", "8j", 0.2378, 0.1728, 0.6986]], "relaxed_in": "r²SCAN+rVV10", "starting_structure": "a calculated one from the Alexandria database"}, "values": {"band_gap_eV": 1.83, "gap_type": "indirect, but nearly direct", "valence_top_at": "zone-boundary point k = (0, 1, 0)", "conduction_bottom_at": "zone-boundary point k = (0.5, 0.5, −0.5)", "least_direct_gap_eV": 1.84, "least_direct_gap_at": "zone-boundary point k = (0.5, 0.5, −0.5)", "band_gap_with_spin_orbit_eV": null}, "ground_state": {"method": "r²SCAN+rVV10", "program": "dft", "energy_above_hull_meV_per_atom": 7, "band_gap_eV": 0.43, "band_gap_with_spin_orbit_eV": 0.29, "magnetic_order": "ferromagnetic", "kind_of_order_is_decided_in_this_method": false}, "notes_on_the_results": {"notes": ["Both edges belong to the majority spin.", "HSE06 with spin–orbit coupling isn't set up here for magnets. The change that the coupling makes in r²SCAN+rVV10 would leave a gap of 1.69 eV, but what it does to this partly filled shell there needn't hold in HSE06.", "The remaining notes are on the crystal's structure and ground state.", "The ground state's moments on protactinium are the spins alone, without the orbital moments that spin–orbit coupling brings. The real moments on protactinium, and their order, may be quite different, or they may vanish.", "The magnetic order is undecided, since the lowest states are too close to rank with confidence."]}, "run_times": {"this_property": ["HSE06 single point with band energies, 2 runs (11 atoms, 3×3×3 k-mesh, bands at 6 k-points, spin-polarised): 2.5 to 3.8 min each on 16 vCPUs (AMD EPYC).", "PBEsol+U single point, 2 runs (11 atoms, 12 k-points, spin-polarised): 20 s to 2.3 min each on 4 vCPUs (Intel Xeon).", "PBEsol+U search for the lowest filling of the orbitals (11 atoms, 12 k-points, spin-polarised, light settings): 84 s on 4 vCPUs (Intel Xeon).", "Together these used 2.0 vCPU-hours."]}}